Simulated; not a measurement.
{"formula": "Cd4TeSe3", "space_group": "R3m", "property": "point defect", "of": {"defect": "interstitial Se"}, "method": {"name": "r²SCAN+rVV10 supercell at one k-point, searched from several starting structures in PBEsol, corrected for its size, and set against HSE06's band edges", "program": "VASP 6.6.1, with our DFT code for the band edges and the permittivity, and pydefect 0.10.1 for the correction", "known_error": "This sort of defect wasn't checked systematically, but donors' levels deeper than 0.1 eV were 0.4 eV from measured ones on average, and anion vacancies' 0.6 eV; formation energies were 0.5 eV off for Schottky and Frenkel pairs, nearly all in halides, and a like calculation of neutral oxygen vacancies was 0.8 eV off."}, "notes": ["Charges from 0 to −2 were calculated, in a supercell of 56 atoms whose images lie 11.6 Å apart. There, at one mean-value k-point, away from Γ, VASP relaxed nine defect structures with PBEsol, and then, with r²SCAN+rVV10, the best at each charge that the defect held. A relaxation stops, often at its first step in the second functional, once it is predicted to gain under 4 meV more in the first or 8 meV in the second, and that gain is counted. One that runs out of steps may have up to 50 meV left. The size correction (after Kumagai and Oba) uses a static permittivity of 9.8 to 10.0 by axis, from our DFT code's perturbation theory with r²SCAN. That functional gives this crystal a direct gap of only 0.53 eV, so the permittivity is a rough one, from a coarse k-mesh that avoids the points of high symmetry.", "Only its likeliest places were calculated, so a lower one may have been missed. Only the nearest neighbours are listed, so longer bonds may be left out.", "The remaining notes are on the crystal's structure and ground state.", "The ground state's two gaps alone don't show whether spin–orbit coupling has inverted the bands.", "With spin–orbit coupling a gap in r²SCAN+rVV10 is usually too narrow, unless the bands are inverted, so it needn't be nearer the real one than the gap without."], "caution": "Some of these results are doubtful; see the notes after them.", "structure": {"cell": {"a": 4.388, "c": 42.991}, "sites": [["Cd", "3a", 0, 0, 0], ["Cd", "3a", 0, 0, 0.2419], ["Cd", "3a", 0, 0, 0.4943], ["Cd", "3a", 0, 0, 0.747], ["Te", "3a", 0, 0, 0.3074], ["Se", "3a", 0, 0, 0.0612], ["Se", "3a", 0, 0, 0.5559], ["Se", "3a", 0, 0, 0.8085]], "relaxed_in": "r²SCAN+rVV10", "starting_structure": "a calculated one from the Alexandria database"}, "values": {"host_band_gap_eV": 0.92, "stable_charges": [0], "further_charges_may_be_stable": true, "transition_levels": [], "formation_energy_with_fermi_level_at_valence_band_top_eV": {"0": 1.82}, "formation_energy_with_fermi_level_in_mid_gap_eV": 1.82, "growth_for_these_energies": {"favours_the_defect": "most", "chemical_potentials_from_elements_at_0_K_eV": {"Se": -0.42}, "in_equilibrium_with": ["the phases into which the crystal would decompose, in its place", "elemental Te", "solid CdSe from the Materials Project"]}, "opposite_growth": {"chemical_potentials_from_elements_at_0_K_eV": {"Se": -1.45}, "in_equilibrium_with": ["the phases into which the crystal would decompose, in its place", "elemental Cd", "solid CdTe from the Materials Project"], "adds_to_formation_energy_eV": 1.03}}, "ground_state": {"method": "r²SCAN+rVV10", "program": "our DFT code", "energy_above_hull_meV_per_atom": 14, "magnetic_order": "none"}, "notes_on_the_results": {"notes": ["Aligned by the mean electrostatic potential, HSE06's valence-band top lies 0.22 eV below r²SCAN+rVV10's, and its conduction-band bottom 0.24 eV above r²SCAN+rVV10's, whose gap is 0.46 eV with the supercell's settings. These values leave out spin–orbit coupling, which narrows the ground state's gap by 0.26 eV. Unless it is said below, a deep level stays put while those edges move, so its depth changes by that edge's shift.", "The defect is neutral at every Fermi level, with no level in the gap.", "At a charge of 0, it has 1 Se at 2.41 Å and 2 Cd at 2.62 to 2.69 Å, and one Se atom has moved 1.3 Å away from it.", "These energies put the crystal 14 meV per atom above its competing phases of other formulas, which is within the functional's error, so it is taken as level with them, which narrows the chemical potentials' range or fixes them. From its element at 0 K, whatever else that would form, it costs 0.42 eV less.", "No run was made at a positive charge, since the search stops where PBEsol shows no level of the defect's own for more holes, so such a state isn't ruled out.", "With the Fermi level at the valence-band top, the formation energy is 3.98 eV at a charge of −1 and 5.25 eV at −2. By these runs those charges are never stable, and in a larger cell the defect may not keep them.", "The remaining notes are on the crystal's structure and ground state.", "Another structure of this formula, one from the Materials Project in space group Pmm2, lies 6 meV per atom below the crystal.", "In r²SCAN+rVV10, a gap as narrow as this crystal's is often half the real one, or less."]}, "run_times": {"this_property": ["Our DFT code, r²SCAN single point, 2 runs (8 atoms): 10 s (49 k-points) and 12 s (196 k-points) on 4 vCPUs (AMD EPYC).", "Our DFT code, r²SCAN single point with band energies, 3 runs (8 atoms): from 11 s (100 k-points, bands at 4 k-points) to 22 s (98 k-points, bands at 59 k-points) on 4 vCPUs (AMD EPYC), summing to 45 s.", "Our DFT code, HSE06 single point (8 atoms, 100 k-points): 40 min on 16 vCPUs (AMD EPYC).", "Our DFT code, r²SCAN DFPT permittivity and Born charges with their ground state (8 atoms, 49 k-points): 7.3 min on 4 vCPUs (AMD EPYC).", "Our DFT code, r²SCAN DFPT Γ-point phonons with their ground state (8 atoms, 49 k-points): 9.7 min on 16 vCPUs (AMD EPYC).", "pydefect, finite-size charge corrections, 6 runs: 2 to 3 s each on 4 vCPUs, summing to 13 s.", "Its runs, timed or not, include those on the perfect crystal, and any on an element, but not those behind its hull of competing phases."]}}